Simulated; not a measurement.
{"formula": "Ba3Hf2S7", "space_group": "I4/mmm", "property": "dielectric response", "method": {"name": "r²SCAN perturbation theory for the field, and r²SCAN+rVV10 finite displacements for the vibrations, at 0 K", "program": "dft"}, "notes": ["In our tests on crystals that have gaps under 1.5 eV and no Pb or Bi, the electronic permittivity was up to 40% off.", "The indices and the reflectance, at normal incidence, hold well below the gap and above the vibrations, and the polarisability is by Clausius and Mossotti's relation. A single permittivity is a mean over directions, and the single index and the reflectance follow from the mean electronic permittivity. The principal indices are listed lowest first, and the birefringence is their spread.", "Tensors have x along a and y in the plane of a and b, and a Born tensor is that of the atom at its site's listed position, with a row for each direction of the field. An element's sites are numbered in the structure's order.", "The listed frequencies are harmonic, at Γ and transverse, with each degenerate set given once. Stability away from Γ wasn't calculated.", "The values leave out spin–orbit coupling."], "caution": "Some of these results are doubtful; see the notes after them.", "structure": {"cell": {"a": 4.954, "c": 25.551}, "sites": [["Ba", "2a", 0, 0, 0], ["Ba", "4e", 0, 0, 0.1814], ["Hf", "4e", 0, 0, 0.4002], ["S", "2b", 0, 0, 0.5], ["S", "4e", 0, 0, 0.3024], ["S", "8g", 0, 0.5, 0.0958]], "relaxed_in": "r²SCAN+rVV10", "starting_structure": "a calculated one from the Alexandria database"}, "values": {"static_permittivity": 36.5, "electronic_permittivity": 6.69, "ionic_permittivity": 29.8, "refractive_index": 2.59, "principal_refractive_indices": [2.516, 2.621, 2.621], "birefringence": 0.105, "reflectance_below_the_gap": 0.196, "electronic_polarisability_Å3_per_formula_unit": 49.0, "static_permittivity_tensor": [[44.4, 0, 0], [0, 44.4, 0], [0, 0, 20.7]], "electronic_permittivity_tensor": [[6.87, 0, 0], [0, 6.87, 0], [0, 0, 6.33]], "born_charges_e": [{"site": "Ba1", "mean": 2.79, "tensor": [[2.96, 0, 0], [0, 2.96, 0], [0, 0, 2.44]]}, {"site": "Ba2", "mean": 2.77, "tensor": [[2.55, 0, 0], [0, 2.55, 0], [0, 0, 3.21]]}, {"site": "Hf", "mean": 6.79, "tensor": [[7.28, 0, 0], [0, 7.28, 0], [0, 0, 5.8]]}, {"site": "S1", "mean": -3.11, "tensor": [[-2.24, 0, 0], [0, -2.24, 0], [0, 0, -4.85]]}, {"site": "S2", "mean": -2.92, "tensor": [[-2.16, 0, 0], [0, -2.16, 0], [0, 0, -4.44]]}, {"site": "S3", "mean": -3.24, "tensor": [[-5.81, 0, 0], [0, -2.23, 0], [0, 0, -1.69]]}], "infrared_active_frequencies_cm-1": [46, 64, 77, 89, 111, 116, 138, 143, 293, 356, 387], "permittivity_that_each_adds": [1.71, 1.12, 0.04, 14.2, 0.16, 6.71, 0.04, 3.77, 0.81, 1.32, 0.02], "other_optical_frequencies_cm-1": [37, 68, 100, 105, 116, 123, 134, 147, 208, 338, 355], "highest_polar_longitudinal_frequency_cm-1": 421}, "ground_state": {"method": "r²SCAN+rVV10", "program": "dft", "energy_above_hull_meV_per_atom": 5, "magnetic_order": "none"}, "notes_on_the_results": {"notes": ["The least direct gap is only 1.32 eV in r²SCAN+rVV10, whose gaps are usually too narrow, so the electronic permittivity and the figures that grow with it may be too large. In our tests r²SCAN's ε∞ was 7% above measurement in GaAs, but 29% in Cu₂O, whose band edge has d states.", "Of the 29.8 that the ions add to the mean permittivity, 14.2 comes from the vibration at 89 cm⁻¹ (kinetic energy 73% S and 27% Hf), 6.71 from that at 116 cm⁻¹ (89% S) and 3.77 from that at 143 cm⁻¹ (77% S and 19% Hf). The lowest vibration that adds 0.1 or more is at 46 cm⁻¹ (96% Ba), and adds 1.71. The polar vibrations' mean frequency, weighted by what each adds and taken over inverse squares, is 91 cm⁻¹.", "The lowest optical vibration's kinetic energy is 44% Ba, 43% Hf and 13% S, and the highest one's 98% S.", "The structure's symmetry forbids piezoelectricity.", "The remaining notes are on the crystal's structure and ground state.", "At its size, the gap in r²SCAN+rVV10 is typically 20 to 40% too narrow, by our tests, and can be under half the real one."], "on_the_method": {"known_error": "In our tests against measurements, in r²SCAN, electronic permittivities over 5, in transition metals' compounds, were typically 16% too high (12 crystals), and static ones from 20 to 40 were 16% off (20, mostly measured at room temperature)."}}, "run_times": {"this_property": ["r²SCAN+rVV10 finite-difference Γ-point phonons with their ground state (12 atoms, 100 k-points): 54 s on 16 vCPUs (AMD EPYC).", "r²SCAN DFPT permittivity and Born charges with their ground state (12 atoms, 100 k-points, further k-points of its own for the field's response): 45 s on 16 vCPUs (AMD EPYC).", "Together these used 26 vCPU-minutes."]}}